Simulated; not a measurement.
{"fragment": "SiCl3CH3", "formula": "SiCH3Cl3", "face": "tetragonal MoSi₂(112)", "about": "Part of a network of reactions for the thermal atomic layer deposition of MoSi2 on itself. The slab was cut from the crystal at rev-vdW-DF2's lattice (a = 3.215, c = 7.867 Å), and is 8.3 Å thick, with its lowest 57% of atoms held and Si outermost. In rev-vdW-DF2 it had the lowest surface energy of 19 endings of 9 low-index faces that aren't polar, each in its smallest cell, at chemical potentials midway between those of the film's equilibria with its two neighbouring solids. In rev-vdW-DF2's tests of this slab with Cl, CO and an adatom, a finer k-mesh than the energies' moved an energy of adsorption by up to 0.02 eV (1.8%), a wider cell (where the site was the same) by 0.03 eV (2.3%), and more held layers by 0.09 eV (7.4%), where the percentages are of those energies' mean size. Its outer atoms shift off their symmetric places, in patterns that lie within 0.02 eV a cell of one another. The film is taken to be this form of the crystal, though it may grow in another, or be amorphous.", "method": "Plane-wave PAW DFT. rev-vdW-DF2 made the structures and vibrations, from starts that learned potentials proposed, and r²SCAN+rVV10, optB88-vdW and RPBE are single points on those structures. optB88-vdW is close kin to rev-vdW-DF2, so their agreement shows little, and RPBE has no dispersion, so it binds large fragments too weakly. A star marks what is adsorbed. Each fragment is alone in its cell on a clean face, where a film that grows is crowded and rough. Energies are electronic, with no zero-point energy unless they say so. The slab is Mo24Si60, with its lowest 48 atoms held, in a cell of 1.24 nm² by 27.5 Å, with a dipole correction. Its k-mesh is 2×2 shifted for structures and 3×3 for energies, which are extrapolated from a Gaussian smearing of 0.2 eV. Each energy had a search for lower electronic states. rev-vdW-DF2's also tested for a magnet, and the other methods have spin only where it found one. Free molecules and solids were relaxed in rev-vdW-DF2 too, in cells and meshes of their own, and each method has one cutoff for them and the slab. Atoms count as bonded within 1.22 times the sum of their covalent radii plus 0.1 Å, and hollows of different stacking aren't told apart. Wavenumbers are with the slab held still, so by the reduced mass the stretch of a bond to one of its atoms is too low, by up to about half where that atom is much the lighter.", "search": "The learned potential PET-MAD relaxed 112 starts, which were made by bringing the free molecule down onto the face, so a form that lies behind a barrier isn't among them. It then tried 96 changes to the lowest. Another learned potential relaxed 144 more starts. DFT relaxed 5 of the proposed structures.", "known_errors": ["Against 9 binding energies of H, O and small molecules on Ru, Rh and Ir, derived from measurements, the mean absolute error was 0.33 eV (29% of the mean size) in rev-vdW-DF2, 0.49 (43%) in r²SCAN+rVV10, 0.33 (29%) in optB88-vdW and 0.29 (25%) in RPBE. In rev-vdW-DF2, all of them were too strong. RPBE's error is mostly that of NH₃ and two alkanes, which it binds too weakly or not at all. In rev-vdW-DF2, 7 differences between them of over 0.2 eV (0.61 on average) were 25% off, and 100% had the right sign. So rev-vdW-DF2 missed our pass mark (0.2 eV and 25%, with differences under 50% off and 85% right in sign). Trends between faces are barely tested. No measured case had a halogen, a precursor or a large ligand, or was on Mo or a compound.", "A random 75 early fragments were searched again, about three times as hard and from another seed. In rev-vdW-DF2 that found a state over 0.1 eV lower (3% of a mean formation energy) in 6 of them, by at most 0.8 eV. The larger ones among them had had about 50 to 65 starts on PET-MAD, where later ones have 112."], "adsorption_energy_eV": {"reaction": "SiCl3CH3(g) → SiCl3CH3*", "rev-vdW-DF2": -0.44, "r²SCAN+rVV10": -0.46, "optB88-vdW": -0.55, "RPBE": 0.21, "range": "0.76 eV, 183% of their mean size (0.11 eV without RPBE)", "signs": "differ, but only by RPBE's"}, "formation_energy_eV": {"reaction": "CH4(g) + SiH4(g) + 3 HCl(g) → SiCl3CH3* + 4 H2(g)", "rev-vdW-DF2": -2.82, "r²SCAN+rVV10": -2.95, "optB88-vdW": -3.0, "RPBE": -1.75, "range": "1.25 eV, 48% of their mean size (0.18 eV without RPBE)", "signs": "agree"}, "desorption": {"about": "Whole, by detailed balance with an ideal gas, assuming that every collision sticks with no barrier, on 15 sites a nm². It may react sooner. The adsorbate's atoms vibrate harmonically on a rigid slab, with imaginary modes and those under 50 cm⁻¹ raised to that, which understates the entropy of what is loosely bound.", "°C": [200, 300, 400], "rev-vdW-DF2_zero_point_change_on_adsorbing_eV": 0.01, "free_energy_of_adsorption_at_10_Pa_eV": {"rev-vdW-DF2": [0.77, 1.0, 1.24], "r²SCAN+rVV10": [0.75, 0.99, 1.22], "optB88-vdW": [0.66, 0.9, 1.13]}, "log10_rate_constant_per_s": {"rev-vdW-DF2": [12.0, 12.6, 13.0], "r²SCAN+rVV10": [11.8, 12.5, 12.9], "optB88-vdW": [10.9, 11.7, 12.2], "range": [1.1, 0.9, 0.8]}, "unbound_at_this_structure_or_too_weakly_bound_for_a_rate_in": ["RPBE"]}, "in_rev-vdW-DF2": {"bonded": "no bond to the slab", "bonds_to_the_slab_Å": "none, and the nearest contact is 3.17 Å", "own_bonds_Å": {"C1–H2": 1.1, "C1–H3": 1.1, "C1–H4": 1.1, "C1–Si5": 1.85, "Si5–Cl6": 2.06, "Si5–Cl7": 2.07, "Si5–Cl8": 2.05}, "bader_charge_e": -0.03, "bader_charges_e": {"C1": -0.76, "H2": 0.04, "H3": 0.04, "H4": 0.04, "Si5": 2.82, "Cl6": -0.75, "Cl7": -0.74, "Cl8": -0.73}, "work_function_eV": {"clean": 4.58, "with_it": 4.61}, "largest_move_of_a_slab_atom_Å": 0.05, "wavenumbers_cm-1": "6i 13 21 37 40 42 150 151 167 208 210 219 422 533 554 736 790 795 1240 1383 1390 2937 3016 3033", "structure_Å": "C1 0.00 0.00 3.04; H2 -0.63 0.86 3.31; H3 1.02 0.16 3.44; H4 0.05 -0.08 1.95; Si5 -0.71 -1.55 3.76; Cl6 -2.61 -1.89 3.05; Cl7 0.45 -3.18 3.25; Cl8 -0.80 -1.45 5.80"}, "run_times": ["a search for a fragment's poses with the learned potential PET-MAD (92 atoms): 495 s on 16 vCPUs (AMD EPYC).", "relaxations with a learned potential, and not DFT (92 atoms): 23 s on one shared H100.", "rev-vdW-DF2 relaxation of a slab, 6 runs (84 to 92 atoms): 23 to 361 s each on 16 vCPUs (AMD EPYC).", "rev-vdW-DF2 single point on a slab, with a search for lower electronic states, 3 runs (84 to 92 atoms): 18 to 265 s each on 16 vCPUs (AMD EPYC).", "r²SCAN+rVV10 single point on a slab, with a search for lower electronic states, 2 runs (84 to 92 atoms): 123 to 161 s each on 16 vCPUs (AMD EPYC).", "optB88-vdW single point on a slab, with a search for lower electronic states, 2 runs (84 to 92 atoms): 34 to 61 s each on 16 vCPUs (AMD EPYC).", "RPBE single point on a slab, with a search for lower electronic states, 2 runs (84 to 92 atoms): 23 to 41 s each on 16 vCPUs (AMD EPYC).", "rev-vdW-DF2 force constants of an adsorbate by finite differences in the DFT code, 2 runs (92 atoms): 354 to 408 s each on 16 vCPUs (AMD EPYC)."]}